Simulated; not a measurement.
{"formula": "CdCr2Se4", "space_group": "Fd-3m", "property": "the elastic constants, and the bulk, shear and Young's moduli", "method": {"name": "small strains, starting from the crystal as relaxed in rVV10", "program": "VASP 6.6.1", "run_in": "rVV10", "as_run": ["VASP strained the relaxed crystal, in rVV10."], "in_general": "The cell is strained slightly along each independent direction, its atoms are relaxed, and the elastic constants are read from the stresses, in the ground state's own method and magnetic order. The moduli are Hill's means for a dense polycrystal at 0 K. They say how a perfect crystal gives at first, and nothing of when it yields or breaks. Our DFT code, VASP or ABINIT gives the forces and stresses, and our own scripts fit the constants to them. Outside our DFT code they also relax the atoms, and they correct VASP's stress for its cutoff."}, "notes": ["VASP strained the relaxed crystal, in rVV10."], "values": {"bulk_modulus_in_GPa": 67, "shear_modulus_in_GPa": 24, "Young's_modulus_in_GPa": 64}, "structure": {"origin_choice": 2, "cell": {"a": 10.926}, "sites": [["Cd", "8a", 0.125, 0.125, 0.125], ["Cr", "16d", 0.5, 0.5, 0.5], ["Se", "32e", 0.265, 0.265, 0.265]], "relaxed_in": "rVV10", "starting_structure": "a measured one from the Crystallography Open Database"}, "notes_on_the_results": {"notes": ["Elastic constants in GPa (atoms relaxed under strains of about 1%): C₁₁ = 87.7, C₁₂ = 56.9, C₄₄ = 31.9.", "A polycrystal, by Hill's mean: bulk modulus 67.2 GPa, shear modulus 23.8 GPa, Young's modulus 63.8 GPa, Poisson's ratio 0.34."]}, "run_times": {"this_calculation": ["The learned potential PET-OMat, finite-difference Hessian to precondition DFT's relaxation, 3 runs (14 atoms): 9 to 10 s each on 4 vCPUs (AMD EPYC), summing to 29 s.", "VASP, rVV10 relaxation in a fixed cell for the elastic constants, 3 runs (14 atoms, 8×8×8 k-mesh, spin-polarised): from 10 min (2 steps) to 37 min (3 steps) on 16 vCPUs (AMD EPYC), summing to 84 min.", "Together these used 23 vCPU-hours."]}}